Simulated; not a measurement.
{"formula": "Ni2B", "space_group": "I4/mcm", "property": "vacancy", "of": {"defect": "Ni vacancy", "charge": 0}, "method": {"name": "r²SCAN supercell, relaxed in a fixed cell", "program": "dft", "known_error": "In 25 pure metals the vacancy's energy was 0.3 eV from the measured one on average and up to 1.1 eV off; no alloy or metallic compound was checked, and of magnetic compounds only two oxides, whose O vacancies were 0.3 and 0.9 eV too high."}, "notes": ["It is in a supercell of 96 atoms that repeats every 9.9 Å.", "In the compound the chemical potential of Ni is at most its element's, and wherever it is lower, the vacancy costs less by as much."], "caution": "The crystal's structure or ground state is in some doubt; see the notes after the results.", "values": {"formation_energy_with_its_atom_put_in_its_element_eV": 1.48, "the_same_with_no_atom_moved_eV": 1.77, "element_as": "ferromagnetic fcc Ni (space group Fm-3m)", "change_of_net_moment_muB": 0.0}, "structure": {"cell": {"a": 4.927, "c": 4.215}, "sites": [["Ni", "8h", 0.169, 0.669, 0], ["B", "4a", 0, 0, 0.25]], "relaxed_in": "r²SCAN", "starting_structure": "a measured one from the Crystallography Open Database"}, "ground_state": {"method": "r²SCAN", "program": "dft", "energy_above_hull_meV_per_atom": 0, "magnetic_order": "none"}, "notes_on_the_results": {"notes": ["Relaxing moves the nearest atoms: 4 B by under 0.01 Å on average; 3 Ni by 0.15 Å inwards on average.", "A learned potential (PET-OMat) gave DFT its first guess, and found no other low minimum by pushing the atoms around this vacancy.", "The remaining notes are on the crystal's structure and ground state.", "Learned potentials relaxed some other structures of this formula and put them higher, and DFT didn't calculate them, so one may still be lower."]}, "run_times": {"this_property": ["The learned potential PET-OMat, relaxations of a supercell with a vacancy (95 atoms, 1 defect position): 38 s on 16 vCPUs (Intel Xeon).", "r²SCAN relaxation in a fixed cell, 2 runs (3×3×3 k-mesh): 85 s (95 atoms, 4 steps) and 92 s (96 atoms, 5 steps) on 16 vCPUs (AMD EPYC).", "r²SCAN single point, 5 runs: from 26 s (6 atoms, 3,200 k-points) to 5.7 min (95 atoms, 200 k-points) on 16 vCPUs (AMD EPYC), summing to 13 min.", "r²SCAN single point (6 atoms, 432 k-points): 6 s on 4 vCPUs (AMD EPYC).", "Together these used 4.4 vCPU-hours.", "Its runs, timed or not, include those on the perfect crystal, but not any shared ones behind its element's energy."]}}